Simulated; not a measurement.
{"formula": "LaRhSn", "space_group": "P-62m", "property": "orbital make-up of the electronic states", "method": {"name": "r²SCAN, with Löwdin's projections of the states", "program": "our DFT code", "known_error": "In our tests on 61 crystals, our DFT code and VASP agreed within 0.05 eV on a centre and 1 point on a share nine times in ten, but another choice of orbitals often changes a share by 10 to 60% of itself, and typically moves a centre by 0.1 eV, or by 0.3 for an early metal's d and 0.7 for a metal's p."}, "notes": ["Our DFT code projects the states on free atoms' orbitals, made orthogonal by Löwdin's method, and our own script averages over energy, so counts and shares are approximate.", "A shell's centre is the mean energy of the middle 80% of its filled states, over all its element's atoms, and its marks are the means around their 10% and 90% points. Its count includes its share of the bonds, so a formally empty shell has one too.", "Energies are from the Fermi level, and states are counted down to −12 eV, or −17 for La 5d, Sn 5s and Sn 5p. A shell may have gaps between its marks, so its centre is a mean and needn't be a level. Weight in a distant band can pull a mark far out, and the centre too.", "Densities of states are of both spins, and are converged to about 5%, except beside narrow peaks and in dips. Those at the Fermi level are averaged over about 0.1 eV, so beside a steep edge they take in its tail.", "The rest of the states lies in shells that aren't named, such as most elements' outer s, or in no orbital, as between the atoms. Most metals' empty p shells aren't projected on, so their neighbours' counts and shares take in part of that weight.", "The d shell of La is wide enough to take in part of the neighbours' states, so its weight in the filled states and at the Fermi level can be too high.", "The f shell of La is empty in the free atom, so its count is mixed in from other states, and its weight in the filled states and at the Fermi level depends much on the projection.", "These states are calculated without spin–orbit coupling, which would split Sn 5p."], "values": {"filled_shells": {"La 5d": {"electrons_per_atom": 2.2, "centre_eV": -2.31, "lower_mark_eV": -5.9, "upper_mark_eV": -0.3}, "La 4f": {"electrons_per_atom": 0.2, "centre_eV": -1.59, "lower_mark_eV": -3.4, "upper_mark_eV": -0.2}, "Rh 4d": {"electrons_per_atom": 8.4, "centre_eV": -2.19, "lower_mark_eV": -3.4, "upper_mark_eV": -1.1}, "Sn 5s": {"electrons_per_atom": 1.3, "centre_eV": -7.5, "lower_mark_eV": -9.1, "upper_mark_eV": -4.0}, "Sn 5p": {"electrons_per_atom": 2.7, "centre_eV": -2.59, "lower_mark_eV": -5.7, "upper_mark_eV": -0.4}}, "states_at_the_fermi_level_per_eV_per_atom": 0.83, "mean_states_per_eV_per_atom_in_ranges_from_the_fermi_level": {"−1.5 to 0 eV": 0.71, "−0.3 to 0 eV": 0.62, "0 to 0.3 eV": 0.58, "0 to 1.5 eV": 0.44}, "shares_at_the_fermi_level_percent": {"La 5d": 34, "Sn 5p": 29, "Rh 4d": 24, "La 4f": 5, "Sn 5s": 1, "the rest": 7}, "states_at_the_fermi_level_per_eV_per_atom_of_its_element": {"La 5d": 0.86, "La 4f": 0.12, "Rh 4d": 0.6, "Sn 5s": 0.024, "Sn 5p": 0.72}}, "structure": {"cell": {"a": 7.515, "c": 4.238}, "sites": [["La", "3f", 0.4172, 0, 0], ["Rh", "1a", 0, 0, 0], ["Rh", "2d", "1/3", "2/3", 0.5], ["Sn", "3g", 0.7558, 0, 0.5]], "relaxed_in": "r²SCAN", "starting_structure": "a calculated one from the Materials Project"}, "ground_state": {"method": "r²SCAN", "program": "our DFT code", "energy_above_hull_meV_per_atom": 0, "magnetic_order": "none"}, "notes_on_the_results": {"notes": ["Within 1.5 eV of the Fermi level the density of states, per eV and atom and averaged over about 0.1 eV, is highest (0.97) at −1.30 eV. Within 1.5 eV of the Fermi level it is lowest (0.25) at +0.65 eV."]}, "run_times": {"this_property": ["Our DFT code, r²SCAN single point with density of states (9 atoms, 324 k-points, 1,600-point k-mesh for the density of states): 17 s on 16 vCPUs (AMD EPYC)."]}}